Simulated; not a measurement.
{"formula": "GdFeO3", "space_group": "Pnma", "property": "the electronic and static permittivities, Born charges and optical vibrations at Γ", "method": {"name": "the dielectric response, starting from the crystal as relaxed in RPBE", "program": "our DFT code", "run_in": "RPBE", "as_run": ["Our DFT code calculated the response to a field and the vibrations at Γ by perturbation theory in RPBE, for the relaxed crystal, in its magnetic order and averaged over that order's domains."], "by_quantity": ["birefringence: RPBE, of the electrons alone, at long wavelengths; in size", "refractive index: RPBE, of the electrons alone, at long wavelengths"], "in_general": "Perturbation theory gives the electronic permittivity and, except in most magnets, the Born charges. Where it can't take the ground state's functional, another stands in. Harmonic vibrations give the ions' part. Against measurements, r²SCAN's electronic permittivity was typically 5% off (HSE06's 2%), at worst 31% high or 66% low, and the top frequency 3%. Across 120 crystals, r²SCAN's static permittivity was typically 4% off below 20, and 21% above. Our DFT code gives the electrons' response and force constants. A repeat uses VASP. Our own scripts take slopes where runs give only forces or Berry phases, impose symmetry and sum rules, find the modes, and apply Gonze and Lee's formulas.", "caveats": ["In our tests r²SCAN's ε∞ was 7% above measurement in GaAs, but 29% in Cu₂O, whose band edge has d states."]}, "notes": ["Our DFT code calculated the response to a field and the vibrations at Γ by perturbation theory in RPBE, for the relaxed crystal, in its magnetic order and averaged over that order's domains."], "caution": "Some of these results are doubtful; see the notes after them.", "values": {"electronic_permittivity": 10.01, "static_permittivity": 63.4, "refractive_index": 3.164, "birefringence": 0.128, "lowest_optical_vibration_at_Γ_in_cm⁻¹": 66, "highest_vibration_at_Γ_without_the_longitudinal_shift_in_cm⁻¹": 531, "highest_vibration_at_Γ_with_the_longitudinal_shift_in_cm⁻¹": 531}, "structure": {"cell": {"a": 5.721, "b": 7.792, "c": 5.406}, "sites": [["Gd", "4c", 0.0673, 0.25, 0.4817], ["Fe", "4a", 0, 0, 0], ["O", "4c", 0.4629, 0.25, 0.6076], ["O", "8d", 0.1963, 0.5558, 0.6973]], "relaxed_in": "RPBE", "starting_structure": "a measured one from the Crystallography Open Database"}, "notes_on_the_results": {"notes": ["Electronic permittivity ε∞, with the ions held: 10.46 along a, 9.93 along b and 9.65 along c, with a mean of 10.01. Well below the gap and above the vibrations, the mean gives a refractive index of 3.164, and the birefringence is 0.128. In RPBE, whose gaps are usually too narrow, the least direct gap is only 0.78 eV, so the index and the figures that follow from it may be too large. In our tests r²SCAN's ε∞ was 7% above measurement in GaAs, but 29% in Cu₂O, whose band edge has d states.", "Born charges in e, as means over directions: Gd +4.07, Fe +4.86, O1 −2.99 (principal values −3.81, −3.03 and −2.13), O2 −2.97 (principal values −3.94, −2.60 and −2.37).", "Static permittivity, with the ions free and the cell held: 64.2 along a, 63.6 along b and 62.5 along c, with a mean of 63.4. Of the 53.4 that the ions add to the mean, 10.8 comes from the vibration at 168 cm⁻¹ (kinetic energy 54% Fe and 38% O), 10.2 from that at 181 cm⁻¹ (71% O, 18% Gd and 10% Fe) and 7.11 from that at 131 cm⁻¹ (53% Fe and 44% O). The lowest vibration that adds 0.1 or more is at 82 cm⁻¹ (72% Gd and 25% Fe), and adds 1.88. The polar vibrations' mean frequency, weighted by what each adds and taken over inverse squares, is 158 cm⁻¹.", "Optical vibrations at Γ, without the longitudinal shift, run from 66 to 531 cm⁻¹, and number 57. The lowest one's kinetic energy is 82% Gd and 10% Fe, and the highest one's 100% O. With the field that a long polar wave brings, the polar vibrations reach 522 cm⁻¹ at most, so the highest frequency is still the 531 of one that isn't polar."], "on_the_method": {"caveats": ["In RPBE, whose gaps are usually too narrow, the least direct gap is only 0.78 eV, so the index and the figures that follow from it may be too large."]}}, "run_times": {"this_calculation": ["Our DFT code, RPBE DFPT Γ-point phonons, permittivity and Born charges with their ground state (20 atoms, 180 k-points, 720-point k-mesh for the field's response in a reduced basis, spin-polarised): 31 min on 32 vCPUs (AMD EPYC)."]}}